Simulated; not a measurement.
{"formula": "Cs3CoBr5", "space_group": "I4/mcm", "property": "surface energy and band edges", "of": {"face": "(1 1 0)", "termination": "half a plane of Cs2Br2, with Cs at 1.24 Å beneath it as cut"}, "method": {"name": "r²SCAN+U+rVV10 (U = 2.3 eV on Co) on a slab", "program": "dft", "known_error": "Magnets with a gap are untested, and on ten faces of other crystals ionisation energies were on average 0.8 eV too low in r²SCAN and 0.4 eV off in HSE06, and up to 1.7 and 1.1 too low. No slab in those tests had a U."}, "notes": ["The slab was started in the crystal's magnetic order, and no other was tried at the face.", "The band edges are the crystal's own, and leave out the face's states in the gap.", "The moments are sizes, for each element's outermost atoms, however deep those lie. Each is within a sphere whose radius is about 0.4 of its atom's shortest bond, so a change in that bond at the face changes the value by that alone.", "The cut leaves half of one plane on each side, and a face that ends in a whole plane can have very different values.", "The cut breaks 17.8 Cs–Br (3.54 to 3.90 Å) bonds per nm², for the two new faces together.", "In the slab's middle, the orbitals that have a U started from the crystal's own filling. Near its faces they went on from a thinner slab's, which had started from that too. The free atoms were slightly shaken. The outer ions' other fillings weren't searched, and one may lie lower.", "The slab is bare and stoichiometric. A learned potential (PET-OMat) chose its cut and starting positions, from which r²SCAN+U+rVV10 relaxed it, with its middle held. A reconstruction may have been missed.", "The remaining notes are on the crystal's structure and ground state.", "In our tests on five chlorides and bromides, the gap in r²SCAN with a U was up to 1.5 eV too narrow.", "r²SCAN+U+rVV10 can choose the wrong magnetic order, or give one to a crystal that really has none."], "caution": "The crystal's structure or ground state is in some doubt; see the notes after the results.", "structure": {"cell": {"a": 9.471, "c": 15.133}, "sites": [["Cs", "4a", 0, 0, 0.25], ["Cs", "8h", 0.1577, 0.6577, 0], ["Co", "4b", 0, 0.5, 0.25], ["Br", "4c", 0, 0, 0], ["Br", "16l", 0.1453, 0.6453, 0.3437]], "relaxed_in": "r²SCAN+U+rVV10 (U = 2.3 eV on Co)", "starting_structure": "a measured one from the Crystallography Open Database", "slab": {"atoms": 54, "thickness_A": 20.1, "surface_cell": {"a": 10.1, "b": 10.1, "gamma": 97.0}}}, "values": {"surface_energy_J_per_m2": 0.29, "ionisation_energy_eV": 6.09, "electron_affinity_eV": 3.01, "gap_at_face_eV": 2.77, "filled_surface_states_above_valence_top_eV": 0.32, "tensile_surface_stress_averaged_over_directions_N_per_m": 0.0, "outer_atoms_move_out_from_slab_middle_A": {"Cs": -0.3, "Br": 0.12}, "moment_within_spheres_of_topmost_atoms_μB": {"Co": 2.59}, "their_moment_within_spheres_in_the_crystal_μB": {"Co": 2.59}}, "ground_state": {"method": "r²SCAN+U+rVV10", "program": "dft", "energy_above_hull_meV_per_atom": 0, "magnetic_order": "ferromagnetic", "kind_of_order_is_decided_in_this_method": false}, "notes_on_the_results": {"notes": ["A calculation of the band edges in HSE06 failed.", "Another cut of this face gives 0.25 J/m², as the mean of its two sides.", "The remaining notes are on the crystal's structure and ground state.", "The magnetic order is undecided, since the lowest states are too close to rank with confidence.", "The gap depends on the order: in r²SCAN+U+rVV10 and on the same k-points, another state, with opposed spins and no net moment, has a gap that is 0.08 eV wider."]}, "run_times": {"this_property": ["The learned potential PET-OMat, first guess at the structure, which DFT may not use (18 atoms): 9 s on 4 vCPUs (AMD EPYC).", "The learned potential PET-OMat, screening and relaxations of candidate slabs, 3 runs (at most 96 atoms): from 78 s (1 face) to 5.7 min (13 faces) on 16 vCPUs (AMD EPYC), summing to 8.7 min.", "r²SCAN+U+rVV10 relaxation in a fixed cell, 11 runs (spin-polarised): from 34 s (18 atoms, 16 k-points, 4 steps) to 5.0 min (90 atoms, 4 k-points, cell with vacuum, 4 steps) on 16 vCPUs (AMD EPYC), summing to 25 min.", "r²SCAN+U+rVV10 single point, 15 runs (spin-polarised): from 13 s (18 atoms, 36 k-points) to 4.2 min (108 atoms, 4 k-points, cell with vacuum) on 16 vCPUs (AMD EPYC), summing to 23 min.", "r²SCAN+U+rVV10 single point (18 atoms, 16 k-points, spin-polarised): 32 s on 4 vCPUs (AMD EPYC).", "r²SCAN+U+rVV10 single point with band energies, 4 runs (bands at 14 k-points, spin-polarised, cell with vacuum): from 3.6 min (54 atoms, 4 k-points) to 12 min (108 atoms, 4 k-points) on 16 vCPUs (AMD EPYC), summing to 30 min.", "r²SCAN+U+rVV10 single point with band energies, 2 runs (18 atoms, bands at 1 k-point, spin-polarised): 19 s (2×2×2 k-mesh) and 22 s (16 k-points) on 4 vCPUs (AMD EPYC).", "HSE06 single point with band energies (18 atoms, 2×2×2 k-mesh, bands at 1 k-point, spin-polarised): 26 s on 16 vCPUs (AMD EPYC).", "HSE06 single point, 2 runs (2 k-points, spin-polarised, cell with vacuum): 34 min (54 atoms) and 2.9 h (72 atoms) on 32 vCPUs.", "HSE06 single point, unfinished, 2 runs (36 atoms, 4 k-points, spin-polarised, cell with vacuum): 6.3 to 13 h each on 16 vCPUs (AMD EPYC).", "Together these used 436 vCPU-hours.", "These runs were for 4 cuts of its faces together."]}}